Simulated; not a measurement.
{"formula": "Zr5Al2Sb", "space_group": "I4/mcm", "property": "magnetic ground state among collinear orders", "method": {"name": "r²SCAN", "program": "dft", "known_error": "On metals with no moment on V to Ni or in an f shell in our tests, it told rightly whether a magnet has a net moment or is an antiferromagnet in 4 of 7, gave moments to 7 of 18 that have no magnetic order, and made weak magnets' moments several times too large. Its competing phases and elements may have used any of our builds. Put on one zero, their energies agreed within 0.13 meV per atom in nine of ten, but about one magnetic run in fifty ended in another state."}, "notes": ["The values leave out spin–orbit coupling."], "structure": {"cell": {"a": 7.342, "c": 12.586}, "sites": [["Zr", "4c", 0, 0, 0], ["Zr", "16l", 0.1604, 0.6604, 0.1514], ["Al", "8h", 0.3684, 0.8684, 0], ["Sb", "4a", 0, 0, 0.25]], "relaxed_in": "r²SCAN", "starting_structure": "a calculated one from the Alexandria database"}, "values": {"magnetic_order": "none", "kind_of_order_is_decided_in_this_method": true, "net_moment_μB_per_formula_unit": 0.0}, "ground_state": {"method": "r²SCAN", "program": "dft", "energy_above_hull_meV_per_atom": 43}, "notes_on_the_results": {"notes": ["No lower state came from starting with parallel or opposed spins."]}}